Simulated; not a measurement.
{"fragment": "CH2NH2", "formula": "CH4N", "face": "Ti₅Si₃(0001)", "about": "Part of a network of reactions for the thermal atomic layer deposition of Ti5Si3 on itself. The slab was cut from the crystal at rev-vdW-DF2's lattice (a = 7.444, c = 5.105 Å), and is 7.7 Å thick, with its lowest 53% of atoms held and Si and Ti outermost. In rev-vdW-DF2 it had the lowest surface energy of 13 endings of 3 low-index faces that aren't polar, each in its smallest cell, at chemical potentials midway between those of the film's equilibria with its two neighbouring solids. It's a magnet in rev-vdW-DF2, with up to 0.3 μB on an atom, and the learned potentials that proposed its structures take no spin. In rev-vdW-DF2's tests of this slab with Cl, CO and an adatom, a finer k-mesh than the energies' moved an energy of adsorption by up to 0.005 eV (0.2%), and more held layers by 0.08 eV (3.8%), where the percentages are of those energies' mean size. The moments lie in the slab's held underside, and the calculated crystal has none. They vary by a few μB a cell with the method and the k-mesh, at little cost in energy. r²SCAN+rVV10 would make the clean slab a stronger magnet, and 10 meV an atom lower than without spin, but that state isn't used.", "method": "Plane-wave PAW DFT. rev-vdW-DF2 made the structures and vibrations, from starts that learned potentials proposed, and r²SCAN+rVV10, optB88-vdW and RPBE are single points on those structures. optB88-vdW is close kin to rev-vdW-DF2, so their agreement shows little, and RPBE has no dispersion, so it binds large fragments too weakly. A star marks what is adsorbed. Each fragment is alone in its cell on a clean face, where a film that grows is crowded and rough. Energies are electronic, with no zero-point energy unless they say so. The slab is Ti54Si36, with its lowest 48 atoms held, in a cell of 1.44 nm² by 22.5 Å, with a dipole correction. Its k-mesh is 2×2 shifted for structures and 3×3 shifted for energies, which are extrapolated from a Gaussian smearing of 0.2 eV. Each energy had a search for lower electronic states. rev-vdW-DF2's also tested for a magnet, and the other methods have spin only where it found one. Free molecules and solids were relaxed in rev-vdW-DF2 too, in cells and meshes of their own, and each method has one cutoff for them and the slab. Atoms count as bonded within 1.22 times the sum of their covalent radii plus 0.1 Å, and hollows of different stacking aren't told apart. Wavenumbers are with the slab held still, so by the reduced mass the stretch of a bond to one of its atoms is too low, by up to about half where that atom is much the lighter.", "search": "The learned potential PET-MAD relaxed 40 starts, which were made by docking it at random sites. It then tried 16 changes to the lowest. Another learned potential relaxed 96 more starts. DFT relaxed 2 of the proposed structures.", "known_errors": ["Against 9 binding energies of H, O and small molecules on Ru, Rh and Ir, derived from measurements, the mean absolute error was 0.33 eV (29% of the mean size) in rev-vdW-DF2, 0.49 (43%) in r²SCAN+rVV10, 0.33 (29%) in optB88-vdW and 0.29 (25%) in RPBE. In rev-vdW-DF2, all of them were too strong. RPBE's error is mostly that of NH₃ and two alkanes, which it binds too weakly or not at all. In rev-vdW-DF2, 7 differences between them of over 0.2 eV (0.61 on average) were 25% off, and 100% had the right sign. So rev-vdW-DF2 missed our pass mark (0.2 eV and 25%, with differences under 50% off and 85% right in sign). Trends between faces are barely tested. No measured case had a halogen, a precursor or a large ligand, or was on Mo or a compound.", "A random 75 early fragments were searched again, about three times as hard and from another seed. In rev-vdW-DF2 that found a state over 0.1 eV lower (3% of a mean formation energy) in 6 of them, by at most 0.8 eV. The larger ones among them had had about 50 to 65 starts on PET-MAD, where later ones have 112."], "formation_energy_eV": {"reaction": "CH4(g) + NH3(g) → CH2NH2* + 1.5 H2(g)", "rev-vdW-DF2": -0.83, "r²SCAN+rVV10": -0.82, "optB88-vdW": -0.78, "RPBE": 0.2, "range": "1.03 eV, 157% of their mean size (0.05 eV without RPBE)", "signs": "differ, but only by RPBE's"}, "in_rev-vdW-DF2": {"bonded": "C to 3 Ti; N to 1 Ti", "bonds_to_the_slab_Å": {"C1–Ti(s)": [2.36, 2.36, 2.38], "N4–Ti(s)": [2.14]}, "own_bonds_Å": {"C1–H2": 1.13, "C1–H3": 1.13, "C1–N4": 1.49, "N4–H5": 1.02, "N4–H6": 1.02}, "bader_charge_e": -0.59, "bader_charges_e": {"C1": -0.22, "H2": -0.04, "H3": -0.04, "N4": -1.06, "H5": 0.38, "H6": 0.39}, "work_function_eV": {"clean": 4.54, "with_it": 3.97}, "d_band_centre_of_the_bonded_atoms_when_clean_eV": 0.95, "moment_of_the_cell_μB": {"clean": 2.07, "with_it": 2.99}, "largest_move_of_a_slab_atom_Å": 0.14, "wavenumbers_cm-1": "166 204 335 345 421 511 639 843 958 1033 1205 1240 1300 1540 2641 2680 3362 3452", "poses_and_their_eV_above_it_on_the_structures_mesh": [["C to 3 Ti; N to 1 Ti", 0.0], ["C to 1 Si and 2 Ti; N to 1 Ti", 1.03]], "structure_Å": "C1 0.00 0.00 1.40; H2 -0.04 -1.04 1.83; H3 -0.92 0.49 1.83; N4 1.19 0.68 1.99; H5 0.95 1.52 2.53; H6 1.79 0.06 2.53; Ti(s) 0.06 -1.73 -0.21; Ti(s) -1.47 0.91 -0.21; Ti(s) 1.61 0.93 -0.09"}, "doubts": ["Some of these results are doubtful; see the notes after them."], "notes_on_the_results": {"doubts": ["It has no spin in r²SCAN+rVV10, which would make the slab a stronger magnet. Its energy includes rev-vdW-DF2's change with spin less the clean slab's, of -0.02 eV.", "It had the program's warning on its electronic state: unconfirmed state."]}, "run_times": ["a search for a fragment's poses with the learned potential PET-MAD (96 atoms): 483 s on 16 vCPUs (Intel Xeon).", "relaxations with a learned potential, and not DFT (96 atoms): 15 s on one shared H100.", "rev-vdW-DF2 relaxation of a slab, 3 runs (90 to 96 atoms): 360 to 1,249 s each on 16 vCPUs (AMD EPYC, Intel Xeon).", "rev-vdW-DF2 single point on a slab, with a search for lower electronic states, 5 runs (90 to 96 atoms): 117 to 2,087 s each on 16 vCPUs (AMD EPYC, Intel Xeon).", "r²SCAN+rVV10 single point on a slab, with a search for lower electronic states, 2 runs (90 to 96 atoms): 174 to 187 s each on 16 vCPUs (AMD EPYC).", "optB88-vdW single point on a slab, with a search for lower electronic states, 2 runs (90 to 96 atoms): 905 to 1,603 s each on 16 vCPUs (AMD EPYC, Intel Xeon).", "RPBE single point on a slab, with a search for lower electronic states, 2 runs (90 to 96 atoms): 799 to 1,144 s each on 16 vCPUs (AMD EPYC, Intel Xeon).", "rev-vdW-DF2 force constants of an adsorbate by finite differences in the DFT code (96 atoms): 2,510 s on 16 vCPUs (Intel Xeon)."]}